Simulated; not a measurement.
{"formula": "Bi4SeS5", "space_group": "C2/m", "property": "refractive index and optical absorption", "method": {"name": "r²SCAN+rVV10 by independent particles, moved to HSE06's gap, without excitons, local fields, phonons or spin–orbit coupling", "program": "dft", "known_error": "In our test on PbTe, whose gap spin–orbit coupling nearly closes, this method falsely made it a solar cell of 28% efficiency."}, "notes": ["If p, d or f levels of Bi form a band edge, spin–orbit coupling mixes them, which can shrink the spread between polarisations.", "The onsets share the error of HSE06's gap. In our tests on 56 compounds of Tl, Pb or Bi, HSE06 without spin–orbit coupling missed the measured gap by 0.5 eV on average, and was usually too wide.", "The remaining notes are on the crystal's structure and ground state.", "The ground state's two gaps alone don't show whether spin–orbit coupling has inverted the bands.", "Without spin–orbit coupling, the gap in r²SCAN+rVV10 of a compound of Pb, Bi or Po can be far wider than the real one, as it is in PbTe and Bi₂Te₃.", "With spin–orbit coupling a gap in r²SCAN+rVV10 is usually too narrow, unless the bands are inverted, so it needn't be nearer the real one than the gap without."], "caution": "Some of these results are doubtful; see the notes after them.", "values": {"refractive_index_at_long_wavelengths": 3.9, "electronic_permittivity": 15.2, "refractive_index_at_589_nm": 4.41, "refractive_index_at_589_nm_by_polarisation": {"along b": 4.55, "at 36° from c": 4.18, "at 20° from a": 4.56}, "birefringence_at_long_wavelengths": 0.5, "birefringence_at_589_nm": 0.381, "abbe_number": null, "onset_of_direct_absorption_at_1_per_μm_eV": 1.21, "onset_above_band_gap_eV": 0.22, "onset_of_direct_absorption_at_10_per_μm_eV": 1.56, "direct_absorption_at_589_nm_per_μm": 42, "efficiency_of_an_ideal_solar_cell_0.5_μm_thick_by_direct_absorption_percent": 26.8}, "structure": {"cell": {"a": 17.618, "b": 4.066, "c": 8.15, "beta": 105.84}, "sites": [["Bi", "4i", 0.1827, 0, 0.1146], ["Bi", "4i", 0.4844, 0, 0.7229], ["Se", "2a", 0, 0, 0], ["S", "2c", 0, 0, 0.5], ["S", "4i", 0.3377, 0, 0.1353], ["S", "4i", 0.3327, 0, 0.6524]], "relaxed_in": "r²SCAN+rVV10", "starting_structure": "a calculated one from the Alexandria database"}, "ground_state": {"method": "r²SCAN+rVV10", "program": "dft", "energy_above_hull_meV_per_atom": 102, "magnetic_order": "none"}, "notes_on_the_results": {"notes": ["Spin–orbit coupling takes much of HSE06's gap, so this spectrum, which lacks it, may be far from the real one.", "Every transition is moved up by 0.20 eV, which makes the least direct gap 1.03 eV, as in HSE06. The band gap in HSE06 is 0.99 eV, and without phonons nothing is absorbed between the two.", "The transition across r²SCAN+rVV10's least direct gap, at Γ, is allowed: its Kane energy 2|p|²/m is 1.23 eV, as a mean over polarisations.", "Some polarisation reaches 1 per μm at 1.07 eV, and at 1.25 eV all of them do, a spread of 0.19 eV. The first polarisation lies at 6° from c and the last nearly perpendicular to the bc plane, 78° apart.", "Up to 8 eV, the mean ε₂, smoothed, has a peak of 20 at 3.0 eV.", "Light of 589 nm lies above the direct gap, so the index there is the real part of a complex one, which we haven't tested and which can change fast with the wavelength. The mean index doesn't rise from 656 nm to 486, where it is 4.87 and 3.97, so it has no Abbe number.", "Sunlight (AM1.5G) offers 48.9 mA/cm² above the band gap of 0.99 eV, of which a film 500 nm thick on a mirror, with no reflection at its front, absorbs 41.9. With only the radiative loss of a perfect absorber with that gap, a film's efficiency would be 26.8%.", "Spin–orbit coupling, which is left out, narrows the least direct gap by 0.60 eV, and may move the onsets by as much. A solar cell's efficiency could be far from this one.", "Spin–orbit coupling may invert these bands, which would make this spectrum's edge false."]}, "run_times": {"this_property": ["HSE06 single point with band energies (10 atoms, 80 k-points, bands at 10 k-points): 43 s on 16 vCPUs (AMD EPYC).", "r²SCAN+rVV10 single point with independent-particle optics (10 atoms, 135 k-points, 51 empty bands): 8.2 min on 4 vCPUs (AMD EPYC).", "r²SCAN+rVV10 single point with independent-particle optics (10 atoms, 135 k-points, 1 k-point for the optics, 16 empty bands): 10 s on 16 vCPUs (AMD EPYC).", "Together these used 47 vCPU-minutes."]}}